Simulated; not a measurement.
{"formula": "TlCdScF6", "space_group": "Imma", "property": "refractive index and optical absorption", "method": {"name": "r²SCAN by independent particles, moved to HSE06's gap, without excitons, local fields, phonons or spin–orbit coupling", "program": "dft", "known_error": "In our tests on 54 crystals with direct gaps over 1.2 eV, it missed the refractive index measured below the gap by 3% on average, while Abbe numbers were about a quarter too high, and absorption near the edge was often only half the measured."}, "notes": ["If p, d or f levels of Tl form a band edge, spin–orbit coupling mixes them, which can brighten a weak or forbidden transition, though not one that parity forbids, and can shrink the spread between polarisations.", "The onsets share the error of HSE06's gap. In our tests on ten halides of Tl or Pb, HSE06 without spin–orbit coupling missed the measured gap by 0.3 eV on average, either way.", "In our tests on five halides of Tl or Pb, HSE06's gap with the coupling was 0.4 to 1.0 eV narrower than the measured one.", "Coordinates of k are in the reciprocal axes of the conventional cell.", "The remaining notes are on the crystal's structure and ground state.", "The gap of a halide in r²SCAN is typically 25 to 35% too narrow, by our tests.", "With spin–orbit coupling a gap in r²SCAN is usually too narrow, so it needn't be nearer the real one than the gap without."], "caution": "Some of these results are doubtful; see the notes after them.", "values": {"refractive_index_at_long_wavelengths": 1.55, "electronic_permittivity": 2.4, "refractive_index_at_589_nm": 1.57, "refractive_index_at_589_nm_by_polarisation": {"along a": 1.56, "along b": 1.56, "along c": 1.58}, "birefringence_at_long_wavelengths": 0.019, "birefringence_at_589_nm": 0.02, "abbe_number": 46, "onset_of_direct_absorption_at_1_per_μm_eV": 6.28, "onset_above_band_gap_eV": 0.1, "onset_of_direct_absorption_at_10_per_μm_eV": 6.45, "direct_absorption_at_589_nm_per_μm": 0, "efficiency_of_an_ideal_solar_cell_0.5_μm_thick_by_direct_absorption_percent": 0.0}, "structure": {"cell": {"a": 7.609, "b": 7.831, "c": 11.23}, "sites": [["Tl", "4e", 0, 0.25, 0.5697], ["Cd", "4c", 0.25, 0.25, 0.25], ["Sc", "4a", 0, 0, 0], ["F", "4e", 0, 0.25, 0.348], ["F", "4e", 0, 0.25, 0.9541], ["F", "16j", 0.1907, 0.0441, 0.1191]], "relaxed_in": "r²SCAN", "starting_structure": "a calculated one from the Alexandria database"}, "ground_state": {"method": "r²SCAN", "program": "dft", "energy_above_hull_meV_per_atom": 56, "magnetic_order": "none"}, "notes_on_the_results": {"notes": ["Every transition is moved up by 0.99 eV, which makes the least direct gap 6.22 eV, as in HSE06. The band gap in HSE06 is 6.18 eV, and without phonons nothing is absorbed between the two.", "The transition across r²SCAN's least direct gap, at a point near k = (0, 0.22, 1), is forbidden or nearly so: its Kane energy 2|p|²/m is under 0.01 eV. The first transition at that point whose mean Kane energy is 1 eV or more lies 1.62 eV higher.", "Some polarisation reaches 1 per μm at 6.26 eV, and at 6.72 eV all of them do, a spread of 0.46 eV. By axis, it is first reached at 6.72 eV along a, 6.26 eV along b and 6.43 eV along c.", "Up to 13 eV, the mean ε₂, smoothed by 0.1 eV, has peaks of 2.3 at 8.1 eV, 3.2 at 9.5 eV and 1.8 at 12.0 eV.", "Spin–orbit coupling, which is left out, narrows the least direct gap by 0.26 eV, and may move the onsets by as much."]}, "run_times": {"this_property": ["HSE06 single point with band energies (18 atoms, 16 k-points, bands at 6 k-points): 33 s on 16 vCPUs (Intel Xeon).", "r²SCAN single point with independent-particle optics (18 atoms, 48 k-points, 162 bands, k·p interpolation between the k-points): 2.4 min on 4 vCPUs (Intel Xeon).", "r²SCAN single point with independent-particle optics (18 atoms, 48 k-points, 1 k-point for the optics, 50 empty bands): 23 s on 4 vCPUs (Intel Xeon).", "Together these used 20 vCPU-minutes."]}}